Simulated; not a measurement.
{"formula": "BaGaWO5", "space_group": "C2/c", "property": "band gap", "method": {"name": "HSE06, without phonons or spin–orbit coupling", "program": "dft", "known_error": "In our one test on a magnet of a 4d or 5d metal HSE06's gap was about 2 eV wider than the measured one, and in 44 magnetic insulators of 3d metals it missed by 0.7 eV on average."}, "notes": ["Whether the gap is direct is judged in the zone of the magnetic cell, which is twice as large as the crystal's primitive cell and folds its bands.", "Spin–orbit coupling, which is left out, may change this gap.", "An atomic sphere holds only a third to three quarters of a 4d or 5d ion's spin.", "The remaining notes are on the crystal's structure and ground state.", "The gap in r²SCAN+U may be too narrow, but a U on Mo or W can also open a gap in a crystal that is really a metal.", "The magnetic orders were compared without spin–orbit coupling, which is strong on W, and can change which is lowest.", "r²SCAN+U can choose the wrong magnetic order, or give one to a crystal that really has none.", "A U can give moments to a compound with one d electron that really has none, as it does the metal SrVO₃, and VO₂, whose ions really pair."], "caution": "Some of these results are doubtful; see the notes after them.", "values": {"band_gap_eV": 1.15, "gap_type": "indirect", "least_direct_gap_eV": 1.48, "band_gap_with_spin_orbit_eV": null, "sizes_of_the_largest_moments_within_atomic_spheres_μB": {"W": 0.43}}, "structure": {"cell": {"a": 7.037, "b": 9.451, "c": 7.573, "beta": 114.07}, "sites": [["Ba", "4e", 0, 0.3294, 0.25], ["Ga", "4e", 0, 0.6929, 0.25], ["W", "4a", 0, 0, 0], ["O", "4e", 0, 0.0465, 0.25], ["O", "8f", 0.0877, 0.1988, 0.595], ["O", "8f", 0.2101, 0.4318, 0.8996]], "relaxed_in": "r²SCAN+U (U = 3 eV on W)", "starting_structure": "a calculated one from the Alexandria database"}, "ground_state": {"method": "r²SCAN+U", "program": "dft", "energy_above_hull_meV_per_atom": 92, "band_gap_eV": 1.33, "band_gap_with_spin_orbit_eV": 1.27, "magnetic_order": "antiferromagnetic"}, "notes_on_the_results": {"notes": ["HSE06 can hold up moments and open a false gap in a compound of a 4d or 5d metal that is really a metal, as many ruthenates and molybdates are.", "HSE06 with spin–orbit coupling isn't set up here for magnets. The change that the coupling makes in r²SCAN+U would leave a gap of 1.09 eV, but what it does to this partly filled shell there needn't hold in HSE06.", "The remaining notes are on the crystal's structure and ground state.", "The lowest calculated mixture of competing phases rests on the fitted energy of W, with which that metal's compounds are usually off by 0.1 eV for each of its atoms, and seldom by over 0.3. Alloys and other metal-rich compounds of W are left out in r²SCAN+U, and one of them might lower the mixture."]}, "run_times": {"this_property": ["HSE06 single point with band energies, 2 runs (32 atoms, 20 k-points, bands at 7 k-points, spin-polarised): 77 s to 2.4 min each on 16 vCPUs (AMD EPYC).", "PBEsol+U single point, 2 runs (32 atoms, 8 k-points, spin-polarised): 16 s each on 4 vCPUs (AMD EPYC).", "PBEsol+U search for the lowest filling of the orbitals (32 atoms, 8 k-points, spin-polarised, light settings): 2.4 min on 4 vCPUs (AMD EPYC).", "Together these used 71 vCPU-minutes."]}}